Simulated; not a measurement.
{"formula": "Y4Fe3Ga16", "space_group": "P4/mmm", "property": "Bader charges", "method": {"name": "r²SCAN, with Bader's analysis of the density", "program": "our DFT code", "known_error": "In our tests on over 100 crystals, our DFT code's and VASP's mean charges of an element differed by 0.01 e in the median, and by about 0.3 e at most, in perchlorates, where our DFT code's match a calculation with all the electrons."}, "notes": ["Sites are numbered by element in the order of the structure's list, and are given only where an element's atoms differ by 0.05 e or more.", "A Bader charge is not an oxidation state: in a salt it's usually smaller, and in an alloy it also counts how the atoms share the space.", "Our own script averages the atoms' charges, and gives any maximum of the density on a bond between two like atoms of a non-metal or metalloid to those atoms.", "Electrons between the atoms, as in an electride, count as an atom's unless the density has a maximum there.", "The remaining notes are on the crystal's structure and ground state.", "r²SCAN puts the magnetic metals Cr, Fe and Co too low in energy beside many of their compounds, so one that has been made can seem unstable, most of all where that element is among its competing phases.", "r²SCAN can give a metal moments that are too large, or that the real one lacks, and can choose the wrong order."], "caution": "The crystal's structure or ground state is in some doubt; see the notes after the results.", "values": {"mean_charges_e": {"Y": 1.54, "Fe": -0.19, "Ga": -0.35}, "charges_of_unlike_sites_e": {"Fe1": -0.14, "Fe2": -0.22, "Ga1": -0.52, "Ga2": -0.53, "Ga3": -0.5, "Ga4": -0.18}, "mean_basin_volumes_Å3": {"Y": 15.2, "Fe": 14.0, "Ga": 18.8}}, "structure": {"cell": {"a": 6.025, "c": 11.132}, "sites": [["Y", "4i", 0, 0.5, 0.1918], ["Fe", "1a", 0, 0, 0], ["Fe", "2e", 0, 0.5, 0.5], ["Ga", "2g", 0, 0, 0.2208], ["Ga", "2h", 0.5, 0.5, 0.1953], ["Ga", "4j", 0.2841, 0.2841, 0], ["Ga", "8r", 0.2487, 0.2487, 0.3838]], "relaxed_in": "r²SCAN", "starting_structure": "a calculated one from the Alexandria database"}, "ground_state": {"method": "r²SCAN", "program": "our DFT code", "energy_above_hull_meV_per_atom": 10, "magnetic_order": "antiferromagnetic"}, "notes_on_the_results": {"notes": ["The remaining notes are on the crystal's structure and ground state.", "In its magnetic order, a distortion shifts atoms by up to 0.01 Å, which is averaged out in the structure that is given."]}, "run_times": {"this_property": ["Our DFT code, r²SCAN single point with Bader charges (46 atoms, 128 k-points, spin-polarised): 2.3 min on 16 vCPUs (AMD EPYC)."]}}